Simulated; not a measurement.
{"material": "amorphous SiO₂/largely crystalline HfO₂ with an oxide layer of 50% Mg and 50% Sr", "family": "dipole layers between amorphous silica and largely crystalline hafnia", "design": {"dopant": "Mg", "codopant": "Sr", "share": 50}, "added_cations_1e14_per_cm2": {"Mg": 3.63, "Sr": 3.63}, "method": "Learned potentials made this structure. NEP89 quenched the two films, and PET-MAD relaxed them, and then, with every mass set to 25 u, melted the middle of the stack at 5000 K, held it at 3200 K for 4.5 ps, cooled it to 1400 K in 9 ps and then to 100 K, and relaxed it. r²SCAN at 500 eV (PAW, Γ point, dipole correction) then relaxed it for up to 12 steps, towards 0.12 eV/Å. Atoms tagged 0 stayed where the potentials put them, and those tagged 2 moved as one body. The undoped stacks' and crystalline oxides' values were calculated beforehand in the DFT code, with the same PAW files. A threshold shift is the vacuum step of a blank, which is the same stack with a layer of HfO₂, less this stack's.", "check_against_measurements": "This method missed its check: for six elements, differences between mean shifts were 0.32 V off, where 0.25 was allowed and predicting no change gives 0.44. That supports a large change's direction, and not its size. The other quantities are unchecked. Measured with Sr alone, in other stacks: the most negative of five caps of unknown dose (Kirsch et al., Applied Physics Letters, 2008), whose shifts were 0.25 to 0.6 V in size (Sivasubramani et al., VLSI Symposium 2007).", "limits": "There is no silicon channel, gate metal or fixed charge, and the layer was put at the interface by hand. The potentials have no explicit long-range electrostatics. PET-MAD's energies favour large dipoles more than r²SCAN's do, so it probably exaggerates differences between layers. The slab's free faces can set its gap. The melt's height is fixed by an assumed volume for each oxide, which the added thickness mostly repeats.", "note": "This is one small glass. Its step scatters from glass to glass by 0.6 to 1.2 V, depending on the layer, so only the mean of many is a prediction. A state's shares are as the DFT code divides it among the atoms, and another division would give other shares.", "zero_of_the_shifts": "The blank only adds HfO₂ to HfO₂, which should shift nothing, yet its vacuum step lies 0.26 ± 0.05 V from that of the stack with no layer, for an unknown cause. So the zero of these shifts is unsure by about that much, and those from the blank were mostly more negative than the measured ones.", "threshold_shift_of_all_cells_V": {"mean": -0.717, "standard_error": 0.08, "cells": 128, "mean_from_the_stack_with_no_layer": -0.452}, "r2SCAN": {"vacuum_step_hafnia_less_silica_eV": -0.929, "slab_gap_eV": 4.221, "highest_filled_state_shares": {"O": 0.95, "Si": 0.0, "Hf": 0.04, "Sr": 0.0, "Mg": 0.0}, "lowest_empty_state_shares": {"O": 0.5, "Si": 0.01, "Hf": 0.43, "Sr": 0.05, "Mg": 0.01}, "threshold_shift_V": -0.688, "largest_force_left_eV_per_angstrom": 0.084, "dopants": {"Mg": {"effective_coordination_number": 3.9, "oxygen_bond_angstrom": 1.974, "share_of_its_oxygens_on_Si": 0.47, "share_of_its_oxygens_on_Hf": 0.65}, "Sr": {"effective_coordination_number": 5.58, "oxygen_bond_angstrom": 2.552, "share_of_its_oxygens_on_Si": 0.57, "share_of_its_oxygens_on_Hf": 0.62}}, "Si_O_Si_bridges": 41, "oxygens_on_one_Si": 14, "O_O_bonds": 0}, "structure_from_the_learned_potentials": {"cell_angstrom": [10.5, 10.5, 28.0], "elements": "O O O O Si O Si O O O O O Si O O Si Si Si O Si Si O O O Si O Si O O Si O O O Si O O O O O Si Si O O Si O O O O O Si Si O O O O O O Si Si O Si O O O Si Si O O Si O O Si O O Hf Hf O O O O O O O O O Hf Hf O Hf O Hf Hf Hf Hf O O Hf O Hf O O O O O O O O Hf Hf O Hf Hf Hf O O O Hf O O O O O O Hf O Hf O O O O O O Hf Hf O O O Hf O O O O Hf Hf O O Sr Sr Mg Mg Sr O O O O O Mg Mg Sr O", "tags": "1011000011011110101110010000111011011111000100010111010000001110010100101121121211222112121112222122121112122222112222212112111112122121111222121111111111111111", "positions_angstrom": [[2.816, 8.47, 9.722], [8.443, 6.073, 7.559], [7.115, 5.404, 12.557], [7.028, 7.879, 11.609], [9.724, 2.888, 8.04], [2.887, 0.908, 7.744], [4.263, 3.494, 6.712], [10.034, 6.24, 5.549], [0.52, 9.356, 9.952], [2.096, 10.063, 11.94], [4.219, 4.968, 6.045], [10.484, 6.465, 9.805], [3.326, 1.805, 9.039], [4.894, 7.194, 10.306], [4.738, 4.427, 11.775], [7.697, 0.242, 5.57], [5.848, 0.292, 10.372], [8.454, 5.959, 5.925], [9.179, 6.871, 12.735], [2.603, 2.59, 15.009], [5.86, 4.455, 12.889], [3.634, 6.554, 7.907], [2.22, 6.694, 5.743], [10.099, 3.358, 13.929], [1.938, 1.7, 6.658], [7.77, 4.581, 5.335], [6.352, 8.117, 5.829], [4.83, 7.526, 5.685], [8.15, 5.95, 10.23], [8.049, 2.335, 10.414], [0.853, 4.858, 11.92], [3.028, 2.708, 5.956], [8.888, 8.783, 8.723], [9.206, 5.735, 9.014], [8.655, 2.882, 6.852], [8.963, 2.571, 11.701], [5.332, 4.943, 14.415], [4.18, 2.177, 14.801], [2.287, 2.171, 10.126], [0.712, 4.392, 13.54], [7.491, 9.409, 8.213], [9.236, 10.458, 5.126], [0.541, 7.594, 7.644], [1.763, 8.907, 10.921], [6.641, 9.567, 5.097], [3.904, 3.24, 8.304], [10.012, 4.357, 8.675], [6.401, 9.777, 9.298], [6.643, 8.289, 7.412], [3.507, 7.019, 9.467], [7.947, 6.539, 11.754], [5.165, 9.786, 11.451], [7.672, 0.173, 7.204], [2.565, 5.848, 10.132], [0.144, 10.117, 7.411], [0.609, 8.67, 5.242], [5.844, 3.1, 6.541], [0.024, 8.908, 8.492], [0.727, 7.261, 6.043], [7.322, 1.73, 5.017], [1.125, 6.089, 10.884], [7.107, 1.071, 10.955], [4.694, 7.857, 12.968], [1.306, 0.767, 5.486], [0.179, 10.134, 5.781], [5.429, 8.117, 11.581], [0.671, 2.4, 7.459], [1.432, 7.483, 11.725], [3.73, 6.478, 6.31], [7.495, 7.1, 5.283], [4.755, 1.363, 9.779], [7.357, 3.101, 5.924], [7.21, 5.327, 19.042], [2.354, 0.997, 18.723], [7.36, 7.165, 22.554], [0.605, 0.19, 18.773], [2.272, 3.37, 16.367], [8.508, 1.915, 22.982], [7.371, 2.013, 18.243], [8.834, 3.666, 21.169], [5.055, 8.98, 19.328], [10.183, 8.94, 19.349], [3.257, 5.412, 22.98], [0.86, 3.662, 20.977], [0.821, 8.914, 22.935], [0.844, 7.088, 18.703], [9.755, 7.102, 14.685], [8.509, 8.913, 22.983], [8.632, 5.822, 17.606], [6.108, 3.667, 20.97], [3.418, 8.167, 16.726], [6.121, 3.645, 18.707], [0.963, 10.014, 15.599], [7.36, 3.665, 22.556], [3.263, 8.919, 22.979], [6.067, 8.916, 22.924], [4.699, 8.917, 21.449], [2.809, 7.408, 18.43], [9.951, 8.916, 21.46], [3.262, 1.916, 22.978], [1.7, 5.112, 18.576], [3.579, 3.665, 21.162], [1.492, 9.301, 17.381], [10.118, 0.619, 16.926], [10.07, 9.034, 14.684], [3.584, 7.166, 21.169], [7.721, 2.097, 15.393], [4.699, 1.917, 21.449], [7.363, 0.164, 22.556], [0.818, 1.917, 22.937], [9.951, 1.916, 21.461], [2.113, 3.664, 22.559], [4.127, 0.265, 18.687], [10.327, 6.912, 16.964], [8.832, 7.168, 21.164], [6.063, 5.416, 22.926], [2.113, 7.165, 22.56], [6.11, 7.164, 20.968], [0.862, 7.168, 20.976], [9.903, 5.675, 19.331], [3.583, 0.168, 21.162], [4.686, 5.274, 19.109], [4.291, 10.074, 16.88], [2.117, 0.165, 22.561], [4.775, 3.438, 17.162], [5.93, 7.046, 18.828], [8.137, 6.523, 15.597], [10.064, 1.891, 19.245], [4.953, 1.93, 19.349], [0.815, 5.42, 22.928], [6.464, 3.026, 13.373], [8.505, 5.418, 22.979], [4.696, 5.415, 21.451], [5.917, 3.126, 15.448], [6.067, 1.918, 22.923], [2.493, 8.79, 14.993], [1.791, 1.173, 14.726], [3.229, 4.858, 17.436], [5.308, 7.307, 16.913], [8.836, 0.165, 21.17], [0.861, 0.164, 20.98], [6.11, 0.164, 20.97], [8.882, 2.249, 17.029], [9.947, 5.418, 21.455], [6.982, 4.454, 16.687], [0.744, 5.784, 14.35], [3.866, 10.257, 13.634], [0.749, 1.705, 11.729], [6.263, 6.168, 15.653], [5.18, 3.618, 10.073], [7.616, 10.036, 18.995], [2.172, 3.614, 13.743], [9.645, 3.994, 17.331], [9.183, 1.922, 9.249], [7.684, 7.678, 18.245], [3.176, 6.201, 16.012], [0.328, 3.818, 18.981], [8.371, 2.687, 13.524], [3.13, 6.227, 13.612], [7.034, 3.401, 9.816]]}, "structure_after_r2SCAN": {"cell_angstrom": [10.5, 10.5, 28.0], "elements": "O O O O Si O Si O O O O O Si O O Si Si Si O Si Si O O O Si O Si O O Si O O O Si O O O O O Si Si O O Si O O O O O Si Si O O O O O O Si Si O Si O O O Si Si O O Si O O Si O O Hf Hf O O O O O O O O O Hf Hf O Hf O Hf Hf Hf Hf O O Hf O Hf O O O O O O O O Hf Hf O Hf Hf Hf O O O Hf O O O O O O Hf O Hf O O O O O O Hf Hf O O O Hf O O O O Hf Hf O O Sr Sr Mg Mg Sr O O O O O Mg Mg Sr O", "tags": "1011000011011110101110010000111011011111000100010111010000001110010100101121121211222112121112222122121112122222112222212112111112122121111222121111111111111111", "positions_angstrom": [[2.807, 8.49, 9.663], [8.443, 6.073, 7.559], [7.001, 5.503, 12.48], [7.051, 7.934, 11.491], [9.724, 2.888, 8.04], [2.887, 0.908, 7.744], [4.263, 3.494, 6.712], [10.034, 6.24, 5.549], [0.522, 9.386, 9.939], [2.164, 10.057, 11.896], [4.219, 4.968, 6.045], [10.402, 6.524, 9.76], [3.311, 1.802, 9.044], [4.84, 7.201, 10.342], [4.704, 4.457, 11.498], [7.697, 0.242, 5.57], [5.837, 0.29, 10.359], [8.454, 5.959, 5.925], [9.191, 6.828, 12.552], [2.508, 2.572, 14.761], [5.769, 4.48, 12.66], [3.634, 6.554, 7.907], [2.22, 6.694, 5.743], [10.007, 3.388, 13.848], [1.938, 1.7, 6.658], [7.77, 4.581, 5.335], [6.352, 8.117, 5.829], [4.83, 7.526, 5.685], [8.069, 5.902, 10.157], [8.076, 2.288, 10.328], [0.746, 4.87, 11.79], [3.028, 2.708, 5.956], [8.886, 8.79, 8.724], [9.173, 5.718, 8.994], [8.655, 2.882, 6.852], [8.994, 2.568, 11.597], [5.14, 4.914, 14.146], [4.08, 2.172, 14.549], [2.254, 2.167, 10.105], [0.619, 4.404, 13.402], [7.491, 9.409, 8.213], [9.236, 10.458, 5.126], [0.541, 7.594, 7.644], [1.776, 8.926, 10.877], [6.641, 9.567, 5.097], [3.904, 3.24, 8.304], [10.012, 4.357, 8.675], [6.376, 9.782, 9.273], [6.643, 8.289, 7.412], [3.482, 7.026, 9.456], [7.907, 6.555, 11.646], [5.161, 9.782, 11.443], [7.672, 0.173, 7.204], [2.494, 5.877, 10.081], [0.144, 10.117, 7.411], [0.609, 8.67, 5.242], [5.844, 3.1, 6.541], [0.024, 8.908, 8.492], [0.727, 7.261, 6.043], [7.322, 1.73, 5.017], [1.049, 6.126, 10.814], [7.11, 1.065, 10.916], [4.814, 7.823, 13.01], [1.306, 0.767, 5.486], [0.179, 10.134, 5.781], [5.449, 8.126, 11.576], [0.671, 2.4, 7.459], [1.403, 7.507, 11.662], [3.73, 6.478, 6.31], [7.495, 7.1, 5.283], [4.747, 1.364, 9.767], [7.357, 3.101, 5.924], [7.049, 5.31, 18.714], [2.189, 0.993, 18.41], [7.169, 7.132, 22.201], [0.452, 0.154, 18.431], [2.141, 3.318, 16.125], [8.316, 1.882, 22.629], [7.232, 2.037, 17.906], [8.643, 3.634, 20.816], [4.858, 8.949, 18.956], [10.011, 8.91, 18.997], [3.066, 5.379, 22.626], [0.669, 3.63, 20.623], [0.63, 8.882, 22.582], [0.679, 7.043, 18.409], [9.71, 7.122, 14.513], [8.318, 8.88, 22.629], [8.436, 5.812, 17.261], [5.917, 3.634, 20.616], [3.261, 8.115, 16.437], [5.98, 3.615, 18.412], [0.87, 10.003, 15.289], [7.169, 3.632, 22.202], [3.072, 8.886, 22.625], [5.876, 8.884, 22.57], [4.508, 8.884, 21.096], [2.648, 7.348, 18.128], [9.76, 8.883, 21.107], [3.071, 1.883, 22.625], [1.542, 5.08, 18.28], [3.388, 3.632, 20.808], [1.389, 9.288, 17.083], [10.026, 0.6, 16.575], [9.959, 9.063, 14.392], [3.392, 7.133, 20.816], [7.595, 2.082, 15.139], [4.508, 1.884, 21.095], [7.172, 0.131, 22.202], [0.627, 1.884, 22.584], [9.76, 1.884, 21.108], [1.922, 3.631, 22.206], [3.949, 0.249, 18.32], [10.184, 6.913, 16.654], [8.641, 7.136, 20.811], [5.871, 5.383, 22.573], [1.922, 7.132, 22.206], [5.918, 7.131, 20.614], [0.67, 7.135, 20.622], [9.724, 5.642, 18.99], [3.391, 0.135, 20.809], [4.522, 5.254, 18.797], [4.14, 10.074, 16.497], [1.926, 0.132, 22.207], [4.656, 3.435, 16.871], [5.766, 7.02, 18.49], [8.008, 6.588, 15.282], [9.879, 1.861, 18.872], [4.796, 1.885, 18.994], [0.624, 5.387, 22.574], [6.394, 3.059, 13.115], [8.314, 5.385, 22.625], [4.505, 5.382, 21.098], [5.813, 3.149, 15.188], [5.876, 1.885, 22.569], [2.35, 8.722, 14.702], [1.704, 1.16, 14.443], [3.087, 4.835, 17.164], [5.171, 7.321, 16.577], [8.644, 0.132, 20.816], [0.67, 0.132, 20.626], [5.919, 0.132, 20.616], [8.798, 2.226, 16.74], [9.756, 5.386, 21.101], [6.834, 4.54, 16.325], [0.697, 5.794, 14.195], [3.925, 10.252, 13.644], [0.768, 1.65, 11.738], [6.118, 6.272, 15.221], [5.253, 3.586, 9.891], [7.431, 10.02, 18.627], [2.076, 3.598, 13.514], [9.484, 3.995, 16.998], [9.211, 1.852, 9.188], [7.519, 7.666, 17.927], [3.051, 6.162, 15.734], [0.162, 3.803, 18.639], [8.296, 2.721, 13.356], [3.057, 6.221, 13.353], [7.1, 3.355, 9.672]]}, "run_times": ["melt and quench of 2 cells with the learned potential PET-MAD, 64 runs (160 atoms): 1,977 to 6,755 s each on 4 vCPUs (AMD EPYC, Intel Xeon).", "r²SCAN relaxation, 128 runs (160 atoms): 87 to 1,146 s each on 16 vCPUs (AMD EPYC, Intel Xeon).", "HSE06 single point, 4 runs (160 atoms): 406 to 487 s each on 16 vCPUs (AMD EPYC)."]}